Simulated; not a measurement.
{"formula": "PtAu2F6", "space_group": "P2_1/c", "property": "Seebeck coefficient against doping and temperature", "of": {"carriers": "holes"}, "method": {"name": "Boltzmann equation at a constant relaxation time, on r²SCAN's bands with spin–orbit coupling and without rVV10", "program": "The DFT code and BoltzTraP2 26.3.1", "known_error": "In our tests on 18 doped crystals with gaps under 1 eV in r²SCAN, it missed 76 measured coefficients by 24 μV/K in the median, and nine in ten by under 100. Our checks add no k-points between the lines that a note describes, so a value can occasionally be off by several times what they show, above all where many bands cross near an edge, as in a supercell."}, "notes": ["Each mass is that of one parabolic band with as many holes and the same conductivity or Seebeck coefficient. Those are of the holes alone, and count the undoped crystal's own among them.", "While one sign of carrier conducts, the coefficient depends on how the relaxation time changes with energy, and not on its length. The second set of values has scattering in proportion to the density of states, which in doped crystals missed measurements by more, nearly always falling short, and sometimes had the wrong sign.", "Doping only moves the Fermi level in the static crystal's bands, which is crude at 10²¹ per cm³. Phonon drag and polarons are left out, and whether the crystal can be so doped or so heated isn't calculated."], "caution": "Some of these results are doubtful; see the notes after them.", "values": {"net_doping_per_cm3": [1e+18, 1e+19, 1e+20, 1e+21], "seebeck_coefficient_microvolt_per_K": {"300 K": [678, 481, 289, 127], "600 K": [264, 551, 377, 186], "900 K": [56, 164, 381, 214]}, "seebeck_coefficient_with_scattering_by_density_of_states_microvolt_per_K": {"300 K": [597, 400, 212, 94], "600 K": [194, 522, 355, 196], "900 K": [66, 173, 395, 243]}, "seebeck_coefficient_by_axis_microvolt_per_K": {"best conducting": {"300 K": [691, 493, 301, 136], "600 K": [382, 567, 386, 193], "900 K": [161, 256, 396, 219]}, "second": {"300 K": [619, 421, 226, 41], "600 K": [-306, 423, 282, 81], "900 K": [-403, -355, 202, 109]}, "third": {"300 K": [622, 424, 232, 73], "600 K": [-60, 341, 314, 128], "900 K": [-152, -78, 126, 162]}}, "conductivity_over_relaxation_time_1e18_per_ohm_m_s": {"300 K": [0.014, 0.14, 1.4, 13], "600 K": [0.034, 0.13, 1.2, 12], "900 K": [0.41, 0.43, 1.3, 12]}, "conductivity_over_relaxation_time_by_axis_1e18_per_ohm_m_s": {"best conducting": {"300 K": [0.035, 0.35, 3.5, 34], "600 K": [0.082, 0.35, 3.4, 34], "900 K": [0.98, 1.1, 3.6, 34]}, "second": {"300 K": [0.0063, 0.062, 0.58, 3.1], "600 K": [0.015, 0.032, 0.29, 1.9], "900 K": [0.2, 0.17, 0.2, 1.3]}, "third": {"300 K": [0.0011, 0.011, 0.1, 0.61], "600 K": [0.0043, 0.0073, 0.061, 0.45], "900 K": [0.048, 0.046, 0.062, 0.38]}}, "undoped_seebeck_coefficient_microvolt_per_K": {"300 K": 35, "600 K": 29, "900 K": 43}, "undoped_seebeck_coefficient_with_scattering_by_density_of_states_microvolt_per_K": {"300 K": -27, "600 K": -37, "900 K": 54}, "undoped_seebeck_coefficient_by_axis_microvolt_per_K": {"best conducting": {"300 K": 267, "600 K": 173, "900 K": 149}, "second": {"300 K": -537, "600 K": -488, "900 K": -407}, "third": {"300 K": -418, "600 K": -178, "900 K": -161}}, "undoped_conductivity_over_relaxation_time_1e18_per_ohm_m_s": {"300 K": 2.4e-05, "600 K": 0.031, "900 K": 0.41}, "undoped_conductivity_over_relaxation_time_by_axis_1e18_per_ohm_m_s": {"best conducting": {"300 K": 5.1e-05, "600 K": 0.071, "900 K": 0.97}, "second": {"300 K": 1.7e-05, "600 K": 0.018, "900 K": 0.21}, "third": {"300 K": 5.3e-06, "600 K": 0.0045, "900 K": 0.048}}, "undoped_carriers_of_each_sign_per_cm3": {"300 K": 890000000000000.0, "600 K": 1.3e+18, "900 K": 1.8e+19}, "fermi_level_below_the_valence_band_top_eV": {"300 K": [-0.13, -0.07, -0.01, 0.08], "600 K": [-0.3, -0.21, -0.09, 0.05], "900 K": [-0.32, -0.3, -0.18, 0.01]}, "conductivity_mass_in_electron_masses": {"300 K": [2.0, 2.0, 2.0, 2.3], "600 K": [2.2, 2.3, 2.3, 2.3], "900 K": [2.3, 2.3, 2.3, 2.4]}, "seebeck_mass_in_electron_masses": {"300 K": [4.2, 4.2, 4.3, 4.9], "600 K": [4.3, 4.3, 4.3, 4.3], "900 K": [3.8, 3.8, 3.8, 3.6]}, "highest_power_factor_over_relaxation_time_1e10_W_per_m_K2_s": {"300 K": 20, "600 K": 42, "900 K": 54}, "doping_at_that_power_factor_per_cm3": {"300 K": 1e+21, "600 K": 1e+21, "900 K": 1e+21}, "seebeck_coefficient_at_that_power_factor_microvolt_per_K": {"300 K": 130, "600 K": 186, "900 K": 214}, "gap_of_these_bands_eV": 0.63}, "structure": {"cell": {"a": 5.413, "b": 5.523, "c": 8.653, "beta": 98.77}, "sites": [["Pt", "2a", 0, 0, 0], ["Au", "4e", 0.4569, 0.1961, 0.7503], ["F", "4e", 0.0222, 0.5079, 0.7249], ["F", "4e", 0.2152, 0.2135, 0.5328], ["F", "4e", 0.3064, 0.6943, 0.5302]], "relaxed_in": "r²SCAN+rVV10", "starting_structure": "a calculated one from the Alexandria database"}, "ground_state": {"method": "r²SCAN+rVV10", "program": "dft", "energy_above_hull_meV_per_atom": 66, "magnetic_order": "none"}, "notes_on_the_results": {"notes": ["The undoped crystal's own electrons and holes change the coefficient by 10 μV/K or more up to 10¹⁹ per cm³ at 600 K and up to 10²⁰ at 900 K, and the second set's often at heavier doping and lower temperature too. Those values hang on the gap, and on giving electrons and holes the same relaxation time. r²SCAN usually makes a gap too narrow. HSE06 gives these bands a gap of 1.52 eV.", "The bands have a gap of 0.63 eV, against a gap of 0.69 eV without spin–orbit coupling.", "Within 0.3 eV of their top, the valence bands have maxima at Γ (one valley) and at the zone-boundary point k = (0, 0, 0.5) (one valley, 0.08 eV lower). Here k is in the reciprocal axes of the conventional cell. Valleys with a barrier of under 15 meV between them count as one. Where two bands cross, the interpolation can make the crossing look like a valley.", "The sums count the calculated bands' states within 1.2 eV of the band edges, with BoltzTraP2's limit on the Fermi function's argument (fd._FD_XMAX) set to 60. For the second set, our script finds the mean squared velocity at each energy in bins of 0.005 meV, on up to eight randomly shifted k-meshes.", "BoltzTraP2 interpolated the bands from 1,279 k-points that symmetry leaves distinct, and misses further points near the edges by about 1 meV. The crystal's lattice planes lie up to 8.6 Å apart, so each k-point near a band edge was put on a line of 16 across the zone, at right angles to those planes. As a check, the sums were repeated with lines of half as many, and with a Fourier series that is smoother from one line to the next, each time with other random shifts. That changes the given tables of Seebeck coefficients and conductivities by 2% or less, with a coefficient's size taken as at least 86 μV/K and at most 500.", "The undoped values hang on the gap, and the coefficient above all on the assumption that electrons and holes have the same relaxation time. At 300 and 600 K the two sets disagree even in its sign, so the bands alone don't settle it. At 300 K they hold only for a perfect crystal, since a real one's defects can outnumber so few carriers.", "The values without an axis are for grains of all orientations side by side. In so low a symmetry the axes are the conductivity's principal ones, which are found anew at each doping and temperature. It can conduct under 5% as well along the second and along the third as it does at best, so the coefficient there is of little use, and a few carriers of the other sign can set it.", "The highest power factor is sought among the dopings of 10¹⁷ to 10²¹ per cm³ that give the coefficient the carriers' own sign, and leave the Fermi level within 0.5 eV of the gap. At 600 and 900 K it is still rising at one of those limits.", "The remaining notes are on the crystal's structure and ground state.", "The crystal's relaxation moved far from the starting structure.", "In our tests on compounds of Rh, Ir, Pd, Pt or Au with oxygen or a halogen, so narrow a gap in r²SCAN+rVV10 was typically 45 to 65% narrower than HSE06's, which may itself be too wide."]}, "run_times": {"this_property": ["r²SCAN single point (18 atoms, 36 k-points): 13 s on 4 vCPUs (AMD EPYC).", "r²SCAN single point (18 atoms, 168 k-points): 14 s on 16 vCPUs (AMD EPYC).", "r²SCAN single point with band energies, 2 runs (18 atoms, 90 k-points): 12 s (bands at 21 k-points) and 17 s (bands at 175 k-points) on 16 vCPUs (AMD EPYC).", "r²SCAN single point with band energies (18 atoms, 90 k-points, bands at 11 k-points): 25 s on 4 vCPUs (AMD EPYC).", "r²SCAN+SOC single point with band energies, 3 runs (18 atoms, 80 k-points): from 44 s (bands at 53 k-points) to 1.8 min (bands at 144 k-points) on 16 vCPUs (Intel Xeon), summing to 3.9 min.", "r²SCAN+SOC single point with band energies, 5 runs (18 atoms, 80 k-points): from 73 s to 1.8 min (both of those: bands at 197 k-points) on 16 vCPUs (Intel Xeon), summing to 7.2 min.", "BoltzTraP2, band interpolation and Boltzmann transport, 3 runs (18 atoms, 8 bands): from 10 s (651 irreducible k-points) to 17 s (1,279 irreducible k-points) on 4 vCPUs (AMD EPYC), summing to 42 s.", "BoltzTraP2, band interpolation and search for valleys (18 atoms, 8 bands, 301 irreducible k-points): 3 s on 4 vCPUs (AMD EPYC).", "Together these used 3.2 vCPU-hours."]}}